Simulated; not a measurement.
{"formula": "FeF2", "space_group": "C2/m", "property": "band gap", "method": {"name": "HSE06, without phonons or spin–orbit coupling", "program": "dft", "known_error": "In our tests on 44 magnetic insulators of 3d metals, HSE06 missed the measured gap, mostly an edge of absorption, by 0.7 eV on average, and was usually too wide."}, "notes": ["The least direct gap is taken within one spin.", "HSE06's band edges were sought on its k-mesh, at points where the ground state's bands lie at or near their edges, and where its own levels pointed to a narrower gap. So a place that symmetry doesn't fix is usually taken from those bands, and is only rough.", "Excitations within a partly filled d shell can absorb light far below this gap.", "Coordinates of k are in the reciprocal axes of the conventional cell.", "The remaining notes are on the crystal's structure and ground state.", "r²SCAN+U can choose the wrong magnetic order, or give one to a crystal that really has none."], "caution": "The crystal's structure or ground state is in some doubt; see the notes after the results.", "values": {"band_gap_eV": 3.51, "gap_type": "between opposite spins", "valence_top_at": "near k = (0.62, 0.38, −0.13)", "conduction_bottom_at": "Γ", "least_direct_gap_eV": 3.78, "least_direct_gap_at": "Γ", "sizes_of_the_largest_moments_within_atomic_spheres_μB": {"Fe": 3.45}}, "measured": ["Measured on FeF2 (P42/mnm): ordered moment 4 μB (for Fe, 23 K)."], "structure": {"cell": {"a": 14.701, "b": 3.327, "c": 4.701, "beta": 95.23}, "sites": [["Fe", "2a", 0, 0, 0], ["Fe", "4i", 0.3405, 0, 0.4551], ["F", "4i", 0.0912, 0, 0.3408], ["F", "4i", 0.2378, 0, 0.7141], ["F", "4i", 0.4311, 0, 0.1647]], "relaxed_in": "r²SCAN+U (U = 2.5 eV on Fe)", "starting_structure": "a calculated one from the Alexandria database"}, "ground_state": {"method": "r²SCAN+U", "program": "dft", "energy_above_hull_meV_per_atom": 39, "band_gap_eV": 2.8, "magnetic_order": "ferrimagnetic"}, "notes_on_the_results": {"notes": ["The valence top is in the minority spin, and the conduction bottom in the other.", "The remaining notes are on the crystal's structure and ground state.", "The crystal lies 39 meV per atom above another structure of this formula, a measured one (COD 9007536) in space group P4_2/mnm."]}, "run_times": {"this_property": ["HSE06 single point with band energies (9 atoms, 64 k-points, bands at 4 k-points, spin-polarised): 31 s on 16 vCPUs (AMD EPYC)."]}}